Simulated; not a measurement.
{"subject": "GaAlAs₂ with S on 6.25% of the As sites (1.4×10²¹ cm⁻³)", "series": ["Dopants on 6.25% of the As sites of GaAlAs₂ (1.4×10²¹ cm⁻³)", "S on As in GaAlAs₂"], "host": {"name": "GaAlAs₂", "space_group": "P-4m2", "conventional_vectors_ang": {"a": [0.0, -4.014, 0.0], "b": [4.014, 0.0, 0.0], "c": [0.0, 0.0, 5.669]}, "about": "Its lattice was relaxed beforehand in our DFT code, with r²SCAN. It's an ordered model of an alloy whose real crystals are usually disordered.", "conduction_edge_at": "R", "valence_edge_at": "Γ"}, "cell": {"about": "One neutral dopant in a periodic cell with the undoped lattice, so the dopants form an ordered array, all of them substitutional, with no pairs, clusters or compensating defects. It doesn't show whether so much can be dissolved, or how much of it would be active in a real sample. In particular, one neutral dopant can't form a negative DX centre by taking another's electron.", "formula": "Ga8Al8As15S", "nearest_dopants_apart_ang": 9.8, "vectors_ang": [[0.0, 8.028, 5.669], [8.028, 0.0, -5.669], [-8.028, 0.0, -5.669]]}, "structure": {"method": "r²SCAN in VASP 6.6.1 (our patched build), on a k-mesh of 3×3×3, through Γ, with our own optimiser. PBEsol first relaxed 6 starts with no symmetry in a cell of 64 atoms: the dopant on its site, with its neighbours moved out or in, with a bond broken in either of two ways, and shaken. r²SCAN then relaxed the lowest few there, each with the symmetry that it nearly had, and the best once more with no symmetry and a bond stretched. The lowest, and up to three others that might be lower at this concentration, were then relaxed in this cell. A form with less symmetry is taken only if it's lower by about 0.03 eV. In r²SCAN, a dopant whose valence differs from the replaced atom's began with a moment, and unless one is given lost it, or was lower without it. A hybrid's own relaxation, which wasn't run, might trap a carrier that this leaves free.", "site": "As site, beside 2 Al and 2 Ga", "point_group": "mm2", "keeps_the_site's_symmetry": true, "dopant's_move_ang": 0.04, "bonds_ang": ["Al 2.394", "Al 2.394", "Ga 2.544", "Ga 2.544"], "the_replaced_atom's_bonds_ang": ["Al 2.454", "Al 2.454", "Ga 2.460", "Ga 2.460"], "atoms_near_the_dopant_ang": ["S 0.000 0.000 0.000", "Al 1.965 0.000 1.368", "Al -1.965 0.000 1.368", "Ga 0.000 -2.065 -1.486", "Ga 0.000 2.065 -1.486", "As 1.989 -2.003 2.769", "As -1.989 -2.003 2.769", "As -1.989 2.003 2.769", "As 1.989 2.003 2.769", "As 3.977 0.000 -0.041", "As -3.977 0.000 -0.041", "As 0.000 4.019 -0.018", "As 0.000 -4.019 -0.018", "As -2.020 -1.993 -2.882", "As 2.020 -1.993 -2.882", "As -2.020 1.993 -2.882", "As 2.020 1.993 -2.882"]}, "lattice_strain": {"method": "r²SCAN in VASP 6.6.1 (our patched build): the doped cell's stress, less the undoped cell's and corrected for the plane waves' cutoff and the forces left on its atoms, over the host's stiffness. This is the strain that would free the cell, to first order, averaged over the dopant's orientations. It includes the free carriers' own effect. The bands below are at the undoped lattice, and the gap's further change is the undoped host's under this strain, in r²SCAN.", "known_error": "Against measured lattices, for 17 dopants in Si, Ge, diamond, GaAs, GaSb and two oxides, the median error in the strain over the dopants' density was 0.25 Å³, or 9%, with every sign right, which passed our check. In those oxides, Nb's in SrTiO₃ was 1% too large, and Sn's in In₂O₃ 37% too small. It has no layered host. ", "mean_linear_strain_percent": -0.045, "by_axis_percent": {"across c": -0.077, "along c": 0.018}, "linear_strain_over_the_dopants'_density_ang3": -0.33, "gap's_further_change_eV": 0.003}, "bands": {"method": "Each method is a self-consistent run in VASP 6.6.1 (our patched build) on the structure above, with a Gaussian smearing of 0.08 eV and no spin–orbit coupling. Our own script unfolds its orbitals by projecting them on the host's Bloch states. A doped cell's band edge is where most of the weight of the host's edge state has gone, so the dopant's own states may lie in the gap beyond it. Where the dopant splits degenerate states, an edge or valley is the mean of those that fold onto one k-point of the cell. Changes are from the same cell with no dopant, and an edge's own shift is against the mean potential at the cores of the host's atoms beyond the dopant's neighbours. A share on an atom is that of the weight within all the atoms' spheres. Carriers count as free where over half of their orbital (or 35%, if that gives a whole number of them) lies on the host's few states nearest the edge, or nearly all on its nearest dozen, and the edge itself holds some. Two filled orbitals that share one such state evenly count as one. The plane waves reach 430 eV, with the PAW files Al_GW, As_GW, Ga_d_GW and S_GW. The undoped host's Fermi surface for that many carriers comes from fine k-meshes of its primitive cell, in the same method, at 0 K, and gives the rigid bands' values. The unfolded band's shift and slope at 4 pairs of k-points then give the values with the dopant, and those with the same carriers in a uniform background in its place. Those points lie away from the array's Bragg planes, on HSE06's surface for the nearest of 0.5, 1, 2 or 3 carriers in the cell. An ordered array also slows an orbital just by mixing in the host's states that it folds nearby, as a random alloy wouldn't. So the slope is divided by that which the same mixture of up to 14 of the nearest would have in the rigid bands. The Fermi level and the edges keep the array's repulsion between those states, except among nearly level ones, whose mean is taken. The optical mass is ne²/ε₀ωp², with ωp unscreened, so a measured plasma edge lies lower by about √ε∞. It has no enhancement by phonons. None of these functionals has the carriers' dynamical screening, which narrows a real doped crystal's gap, and only the hybrid has part of their exchange. The absorption edge is the lowest vertical transition that the carriers don't block, whether or not it's allowed, with no excitons or band tails. The band that holds no carriers is taken to shift as its edge does.", "known_error": "The masses missed our check against measured plasma energies: for 10 pairs of host and dopant, HSE06's median error was 32%, and the meta-GGAs' 19 to 34%. In HSE06, Mo in In₂O₃ got no mass, and counts as a miss. P in Ge was within 1%, Sn in In₂O₃ about 10% too light, C in GaAs 45% too heavy, and Nb in SrTiO₃ 65% too light. Two labs' masses for Al in ZnO themselves differ by a factor of 1.8. The rise of the absorption edge, or of the Fermi level over the valence edge, missed our check: for 10 donors in oxides and GaN, HSE06's was always above the measured one, by a median of 0.24 eV, or 82%, and the meta-GGAs' by 0.23 to 0.29 eV. It had the right order in 39 of the 41 pairs of one lab's samples that differ by over 0.05 eV. The gap's narrowing by carriers missed our check: for Si in β-Ga₂O₃ and Zn in GaAs, HSE06 gave only about 12% of that inferred from measurements, and the meta-GGAs about 5%. In our tests on F in ZnO and Al in Si, a cutoff of 620 eV with finer grids moved the meta-GGAs' change of gap, Fermi level and mass by at most 1%. For Al in 54 atoms of Si, a finer k-mesh moved HSE06's by 3%, 1% and under 1%. The array's shape matters. For 147 dopants in two shapes of cell, scaled to one concentration, r²SCAN's change of gap differed by a median of 0.012 eV (28% of it), and for one in ten by over 0.04 eV, or more than its own size. Between two shapes of cell, for 120 donors and acceptors in r²SCAN, the dopant's effect on the Fermi level differed by a median of 0.006 eV (2% of its depth), and for one in ten by over 0.04 eV (9%). Its effect on the mass differed by under 4% of the mass for nine in ten. ", "HSE06, a screened hybrid": {"k_mesh": "2×2×2, shifted off Γ", "spin": "It was run without spin.", "outcome": "Each dopant gives 1 free electron to the host's conduction band, or 1.4×10²¹ cm⁻³.", "undoped_gap_eV": 1.824, "gap_change_eV": -0.021, "conduction_edge": {"shift_eV": -0.146, "weight_kept_percent": 96, "on_the_dopant_percent": 3.2, "split_between": [{"shift_eV": -0.234, "weight_percent": 47}, {"shift_eV": -0.062, "weight_percent": 49}]}, "valence_edge": {"shift_eV": -0.125, "weight_kept_percent": 94, "on_the_dopant_percent": 2.0}, "next_valleys": [{"band": "conduction", "at": "Γ", "from_the_edge_when_undoped_eV": 0.049, "change_eV": -0.157}, {"band": "conduction", "at": "0.94 of the way from Γ to M", "from_the_edge_when_undoped_eV": 0.254, "change_eV": 0.06}], "free_electrons": {"with_the_dopant": {"fermi_level_above_the_conduction_edge_eV": 0.482, "fermi_level_above_the_valence_edge_eV": 2.285, "absorption_edge's_rise_eV": 0.42, "optical_mass_in_electron_masses": 0.372, "unscreened_plasma_energy_eV": 2.25}, "undoped_in_a_uniform_background": {"gap_change_eV": -0.018, "fermi_level_above_the_conduction_edge_eV": 0.505, "absorption_edge's_rise_eV": 0.446, "optical_mass_in_electron_masses": 0.352, "unscreened_plasma_energy_eV": 2.31}, "undoped_with_rigid_bands": {"fermi_level_above_the_conduction_edge_eV": 0.515, "absorption_edge's_rise_eV": 0.475, "optical_mass_in_electron_masses": 0.354, "optical_mass_by_axis": {"across c": 0.339, "along c": 0.389}, "unscreened_plasma_energy_eV": 2.31, "states_at_the_fermi_level_per_eV_cm3": 7e+21}}, "band_at_the_fermi_surface": {"slope_over_the_undoped_band's": 0.95, "at_each_pair_of_k_points": [0.97, 1.0, 0.92, 0.94], "with_only_the_seven_nearest_put_down_to_the_array": 0.93, "with_the_array's_own_slowing": 0.9, "weight_kept_percent": 90, "on_the_dopant_percent": 5.2, "mostly_in_its_shell": "s", "on_the_replaced_atom_when_undoped_percent": 2.5}}, "r²SCAN, a meta-GGA": {"k_mesh": "6×6×6, shifted off Γ", "spin": "It was run without spin.", "outcome": "Each dopant gives 1 free electron to the host's conduction band, or 1.4×10²¹ cm⁻³.", "undoped_gap_eV": 1.448, "gap_change_eV": -0.01, "conduction_edge": {"shift_eV": -0.14, "weight_kept_percent": 96, "on_the_dopant_percent": 3.2, "split_between": [{"shift_eV": -0.216, "weight_percent": 47}, {"shift_eV": -0.066, "weight_percent": 49}]}, "valence_edge": {"shift_eV": -0.13, "weight_kept_percent": 94, "on_the_dopant_percent": 2.1}, "next_valleys": [{"band": "conduction", "at": "Γ", "from_the_edge_when_undoped_eV": 0.074, "change_eV": -0.117}, {"band": "conduction", "at": "0.94 of the way from Γ to M", "from_the_edge_when_undoped_eV": 0.303, "change_eV": 0.055}], "free_electrons": {"with_the_dopant": {"fermi_level_above_the_conduction_edge_eV": 0.521, "fermi_level_above_the_valence_edge_eV": 1.959, "absorption_edge's_rise_eV": 0.448, "optical_mass_in_electron_masses": 0.384, "unscreened_plasma_energy_eV": 2.22}, "undoped_in_a_uniform_background": {"gap_change_eV": -0.006, "fermi_level_above_the_conduction_edge_eV": 0.548, "absorption_edge's_rise_eV": 0.479, "optical_mass_in_electron_masses": 0.364, "unscreened_plasma_energy_eV": 2.28}, "undoped_with_rigid_bands": {"fermi_level_above_the_conduction_edge_eV": 0.552, "absorption_edge's_rise_eV": 0.488, "optical_mass_in_electron_masses": 0.365, "optical_mass_by_axis": {"across c": 0.347, "along c": 0.408}, "unscreened_plasma_energy_eV": 2.27, "states_at_the_fermi_level_per_eV_cm3": 7.2e+21}, "rigid_bands'_change_with_spin_orbit_coupling": {"fermi_level's_depth_eV": -0.001, "optical_mass_percent": 0}}, "band_at_the_fermi_surface": {"slope_over_the_undoped_band's": 0.95, "at_each_pair_of_k_points": [0.98, 0.99, 0.93, 0.93], "with_only_the_seven_nearest_put_down_to_the_array": 0.93, "with_the_array's_own_slowing": 0.9, "weight_kept_percent": 90, "on_the_dopant_percent": 5.2, "mostly_in_its_shell": "s", "on_the_replaced_atom_when_undoped_percent": 2.5}}, "TASK, a meta-GGA made for band gaps": {"k_mesh": "6×6×6, shifted off Γ", "spin": "It was run without spin.", "outcome": "Each dopant gives 1 free electron to the host's conduction band, or 1.4×10²¹ cm⁻³.", "undoped_gap_eV": 1.993, "gap_change_eV": -0.031, "conduction_edge": {"shift_eV": -0.165, "weight_kept_percent": 96, "on_the_dopant_percent": 3.3, "split_between": [{"shift_eV": -0.237, "weight_percent": 48}, {"shift_eV": -0.094, "weight_percent": 49}]}, "valence_edge": {"shift_eV": -0.134, "weight_kept_percent": 94, "on_the_dopant_percent": 1.9}, "next_valleys": [{"band": "conduction", "at": "Γ", "from_the_edge_when_undoped_eV": 0.159, "change_eV": -0.092}, {"band": "conduction", "at": "0.94 of the way from Γ to M", "from_the_edge_when_undoped_eV": 0.352, "change_eV": 0.054}], "free_electrons": {"with_the_dopant": {"fermi_level_above_the_conduction_edge_eV": 0.548, "fermi_level_above_the_valence_edge_eV": 2.511, "optical_mass_in_electron_masses": 0.399, "unscreened_plasma_energy_eV": 2.18}, "undoped_in_a_uniform_background": {"gap_change_eV": -0.034, "fermi_level_above_the_conduction_edge_eV": 0.587, "optical_mass_in_electron_masses": 0.376, "unscreened_plasma_energy_eV": 2.24}, "undoped_with_rigid_bands": {"fermi_level_above_the_conduction_edge_eV": 0.586, "optical_mass_in_electron_masses": 0.38, "optical_mass_by_axis": {"across c": 0.363, "along c": 0.421}, "unscreened_plasma_energy_eV": 2.23, "states_at_the_fermi_level_per_eV_cm3": 6.9e+21}}, "band_at_the_fermi_surface": {"slope_over_the_undoped_band's": 0.95, "at_each_pair_of_k_points": [0.99, 0.99, 0.93, 0.93], "with_only_the_seven_nearest_put_down_to_the_array": 0.93, "with_the_array's_own_slowing": 0.88, "weight_kept_percent": 88, "on_the_dopant_percent": 5.5, "mostly_in_its_shell": "s", "on_the_replaced_atom_when_undoped_percent": 2.5}}, "LAK, a meta-GGA made for gaps and bonding": {"k_mesh": "6×6×6, shifted off Γ", "spin": "It was run without spin.", "outcome": "Each dopant gives 1 free electron to the host's conduction band, or 1.4×10²¹ cm⁻³.", "undoped_gap_eV": 1.808, "gap_change_eV": -0.019, "conduction_edge": {"shift_eV": -0.147, "weight_kept_percent": 96, "on_the_dopant_percent": 3.3, "split_between": [{"shift_eV": -0.229, "weight_percent": 47}, {"shift_eV": -0.069, "weight_percent": 49}]}, "valence_edge": {"shift_eV": -0.129, "weight_kept_percent": 94, "on_the_dopant_percent": 1.9}, "next_valleys": [{"band": "conduction", "at": "Γ", "from_the_edge_when_undoped_eV": 0.142, "change_eV": -0.135}, {"band": "conduction", "at": "0.94 of the way from Γ to M", "from_the_edge_when_undoped_eV": 0.247, "change_eV": 0.067}], "free_electrons": {"with_the_dopant": {"fermi_level_above_the_conduction_edge_eV": 0.467, "fermi_level_above_the_valence_edge_eV": 2.257, "absorption_edge's_rise_eV": 0.314, "optical_mass_in_electron_masses": 0.407, "unscreened_plasma_energy_eV": 2.15}, "undoped_in_a_uniform_background": {"gap_change_eV": -0.005, "fermi_level_above_the_conduction_edge_eV": 0.496, "absorption_edge's_rise_eV": 0.357, "optical_mass_in_electron_masses": 0.384, "unscreened_plasma_energy_eV": 2.22}, "undoped_with_rigid_bands": {"fermi_level_above_the_conduction_edge_eV": 0.498, "absorption_edge's_rise_eV": 0.364, "optical_mass_in_electron_masses": 0.385, "optical_mass_by_axis": {"across c": 0.368, "along c": 0.423}, "unscreened_plasma_energy_eV": 2.22, "states_at_the_fermi_level_per_eV_cm3": 7.5e+21}}, "band_at_the_fermi_surface": {"slope_over_the_undoped_band's": 0.95, "at_each_pair_of_k_points": [0.97, 0.98, 0.92, 0.93], "with_only_the_seven_nearest_put_down_to_the_array": 0.92, "with_the_array's_own_slowing": 0.88, "weight_kept_percent": 89, "on_the_dopant_percent": 5.4, "mostly_in_its_shell": "s", "on_the_replaced_atom_when_undoped_percent": 2.5}}, "agreement": "The methods agree on the number of free carriers. At the undoped lattice the gap narrows in HSE06, TASK and LAK, and changes by no more than 0.01 eV in r²SCAN. Against the rigid bands', the optical mass changes by no more than 8% in HSE06, r²SCAN, TASK and LAK."}, "repeat_in_a_second_code": {"method": "This case was drawn to be run in PBEsol in both VASP and Quantum ESPRESSO 7.5 (PseudoDojo's norm-conserving potentials, at 90 Ry), on the same structure and k-points. That tests the programs and potentials, and not the functional or our unfolding, since both take VASP's weights. Nor are these strains predictions, as the atoms aren't at rest in PBEsol.", "gap_change_eV": {"VASP": 0.001, "Quantum ESPRESSO": 0.002}, "conduction_band's_slope_over_the_undoped_one's": {"VASP": 0.951, "Quantum ESPRESSO": 0.951, "difference_percent": 0}, "scattering_potential_for_electrons_eV_ang3": {"VASP": 0, "Quantum ESPRESSO": 0}, "linear_strain_over_the_dopants'_density_ang3": {"VASP": -0.03, "Quantum ESPRESSO": 0.03, "difference_percent": 200}}, "run_times": ["PBEsol bands of the doped cell in Quantum ESPRESSO (32 atoms): 410 s on 32 vCPUs (AMD EPYC).", "PBEsol bands of the undoped cell in Quantum ESPRESSO (32 atoms): 310 s on 32 vCPUs (AMD EPYC)."]}